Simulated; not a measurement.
{"material": "monolayer α-In₂Se₃ (tetrahedral In down) on Mo(111)", "family": "contacts to monolayer semiconductors", "design": {"channel": "tetra-down-In2Se3", "contact": "Mo", "face": "(111)"}, "system": "monolayer α-In₂Se₃ (tetrahedral In down) on Mo(111)", "channel": "α-In₂Se₃ (tetrahedral In down)", "contact": "Mo", "contact_structure": "bcc", "contact_face": "(111)", "method": "One unstrained sheet on a slab of the contact, relaxed in r²SCAN+rVV10 by our DFT code, with 0.1 eV of Gaussian smearing, from a structure that the learned potential PET-MAD had chosen and relaxed. The free sheet's HSE06 band edges, with spin–orbit shifts from r²SCAN in VASP, are placed by the electrostatic potential at the sheet's innermost atoms. The values are the cells' weighted mean.", "check_against_measurements": {"summary": "Against published spectra of 18 monolayers on clean conductors (such as those of Bruix et al.), hole barriers were 0.20 eV off (root mean square, and 0.64 at worst), and the change from one channel to another 0.13 eV off, while three monolayer transistors' electron barriers (Xing et al. and Liu et al.) were 0.16 to 0.63 eV under the calculated ones. The change from one contact to another is much less sure: in those spectra it was 0.23 eV off, no better than predicting no change (0.20), and in devices, mostly of thicker flakes that were calculated as one sheet, it was 0.34 eV off against 0.42, a gain that rests on one laboratory's series, with only 5 of 14 large calculated changes measured at half their size or more. One more measured contact gave no result, as its relaxation didn't settle. A later comparison, with one spectrum each of MoSSe, WSSe, PtTe₂, phosphorene, arsenene and PbI₂ (such as that of Sakano et al.), was worse: their hole barriers were 0.38 eV off (0.73 for phosphorene), and a change of channel 0.41 eV, against 0.73 for predicting none. Beyond those, only the dichalcogenides of Mo and W, PtSe₂, InSe and GaSe were compared. The other properties, the metallic compounds and most of the other contacts weren't.", "properties": {"electron barrier": {"bar": "missed, with an error of 0.23 eV in a change of contact in spectra, against 0.20 for predicting no change, though it met the bar in devices and, over all the spectra, for a change of channel", "least_change_taken_as_resolved": "0.45 eV"}, "hole barrier": {"bar": "missed, with an error of 0.23 eV in a change of contact in spectra, against 0.20 for predicting no change, though it met the bar in devices and, over all the spectra, for a change of channel", "least_change_taken_as_resolved": "0.45 eV"}}, "failed": {"a barrier's change between two contacts, against spectra": "an error in a change of 0.23 eV, against a bar of 0.40 and 0.20 for predicting no change, though it beat that against devices"}}, "limits": "This is an ideal, clean and static contact to an undoped sheet, unlike a metal that is evaporated straight onto one. The free sheet's edges are moved rigidly, which leaves out the contact's screening of the gap and the mixing of their states. Barriers read from transistors can be far lower. Only pure Fe, Co and Ni have spin, and no charge density wave is looked for, though a contact's free top layer can relax into one. The sheet can shift one thin slab's work function by up to about 0.3 eV.", "notes": ["its edges are moved with the potential at its middle, so once carriers enter a band that lies on one side, the barriers can be off by about 0.3 eV"], "caution": "Some of these results are doubtful; see the notes after them.", "definitions": "The electron barrier is the sheet's conduction edge less the Fermi level, and the hole barrier the Fermi level less its valence edge. The spacing is between the two facing planes of atoms. The work of separation parts the two without letting either relax.", "free_sheet": {"structure": "α", "lattice_A": [4.028, 4.028], "ionisation_energy_eV": 5.498, "electron_affinity_eV": 3.96}, "values": {"electron_barrier_eV": 0.419, "hole_barrier_eV": 1.118, "work_function_of_slab_underside_eV": 4.135, "vacuum_level_change_on_adding_sheet_eV": 1.296, "rigid_work_of_separation_J_per_m2": 4.866, "spacing_between_outer_planes_A": 1.344}, "cells": [{"contact_thickness": "9 planes", "contact_strains": [0.0273, 0.0273], "area_A2": 126.45, "weight": 0.5, "values": {"electron_barrier_eV": 0.393, "hole_barrier_eV": 1.145, "work_function_of_slab_underside_eV": 4.12, "vacuum_level_change_on_adding_sheet_eV": 1.257, "rigid_work_of_separation_J_per_m2": 4.787, "spacing_between_outer_planes_A": 1.294}, "largest_force_eV_per_A": 0.036, "structure_from_learned_potential": {"cell_A": [[12.083, 0.0, 0.0], [-6.042, 10.465, 0.0], [0.0, 0.0, 29.989]], "symbols": ["Se", "In", "Se", "In", "Se", "Se", "In", "Se", "In", "Se", "Se", "In", "Se", "In", "Se", "Se", "In", "Se", "In", "Se", "Se", "In", "Se", "In", "Se", "Se", "In", "Se", "In", "Se", "Se", "In", "Se", "In", "Se", "Se", "In", "Se", "In", "Se", "Se", "In", "Se", "In", "Se", "Mo", "Mo", "Mo", "Mo", "Mo", "Mo", "Mo", "Mo", "Mo", "Mo", "Mo", "Mo", "Mo", "Mo", "Mo", "Mo", "Mo", "Mo", "Mo", "Mo", "Mo", "Mo", "Mo", "Mo", "Mo", "Mo", "Mo", "Mo", "Mo", "Mo", "Mo", "Mo", "Mo", "Mo", "Mo", "Mo", "Mo", "Mo", "Mo", "Mo", "Mo", "Mo", "Mo", "Mo", "Mo", "Mo", "Mo", "Mo", "Mo", "Mo", "Mo", "Mo", "Mo", "Mo", "Mo", "Mo", "Mo", "Mo", "Mo", "Mo", "Mo", "Mo", "Mo"], "positions_A": [[7.581, 6.393, 15.192], [9.318, 8.954, 17.405], [8.22, 7.507, 19.674], [9.696, 6.633, 21.773], [7.655, 5.14, 22.419], [4.714, 8.442, 15.313], [6.871, 9.876, 16.472], [6.071, 10.96, 18.867], [8.083, 9.934, 21.198], [5.9, 8.969, 22.317], [4.286, 12.128, 15.346], [5.599, 13.173, 17.556], [3.938, 14.56, 19.04], [6.043, 13.536, 21.687], [3.818, 12.318, 22.072], [10.999, 5.592, 14.732], [10.411, 6.427, 17.934], [12.301, 7.472, 19.745], [13.758, 6.577, 21.847], [11.711, 5.356, 22.989], [10.371, 9.596, 14.72], [9.734, 13.181, 18.234], [10.029, 10.763, 19.331], [12.024, 9.95, 21.166], [10.06, 9.008, 22.78], [7.997, 12.44, 14.671], [7.759, 14.808, 16.944], [7.976, 14.461, 20.079], [9.704, 13.64, 21.99], [7.858, 12.072, 22.954], [14.866, 5.801, 14.603], [14.297, 6.878, 18.016], [16.476, 7.798, 19.08], [17.911, 6.597, 21.064], [16.019, 5.634, 22.832], [13.135, 8.559, 16.185], [14.122, 10.916, 16.665], [13.976, 11.12, 19.236], [16.05, 9.965, 20.696], [14.147, 9.097, 22.513], [12.612, 12.613, 15.234], [11.58, 15.114, 16.339], [11.928, 14.661, 18.977], [13.908, 13.546, 20.63], [11.986, 12.421, 22.245], [-0.07, 0.013, 13.838], [4.374, 1.536, 13.727], [0.884, 4.302, 13.73], [-2.62, 7.442, 13.695], [8.599, 2.978, 13.716], [5.252, 6.14, 13.937], [1.789, 8.942, 13.754], [4.327, 8.508, 12.887], [-3.569, 9.981, 12.984], [-0.91, 2.443, 12.962], [7.74, 5.425, 12.908], [6.976, 0.948, 12.948], [3.552, 3.943, 12.974], [0.066, 7.061, 12.948], [2.589, 6.478, 12.139], [6.905, 7.973, 12.139], [9.494, 0.498, 12.139], [6.042, 3.488, 12.139], [-0.863, 9.468, 12.139], [1.726, 1.993, 12.139], [-1.726, 4.983, 12.139], [0.863, 4.485, 11.207], [5.179, 5.98, 11.207], [1.726, 8.97, 11.207], [4.316, 1.495, 11.207], [-2.589, 7.475, 11.207], [-6.042, 10.465, 11.207], [8.631, 2.99, 11.207], [-0.863, 2.492, 10.304], [3.452, 3.986, 10.304], [0.0, 6.976, 10.304], [-3.452, 9.966, 10.304], [7.768, 5.482, 10.304], [4.316, 8.471, 10.304], [6.905, 0.997, 10.304], [9.494, 0.498, 9.402], [1.726, 1.993, 9.402], [-1.726, 4.983, 9.402], [6.905, 7.973, 9.402], [6.042, 3.488, 9.402], [2.589, 6.478, 9.402], [-0.863, 9.468, 9.402], [1.726, 8.97, 8.404], [0.0, 0.0, 8.404], [8.631, 2.99, 8.404], [5.179, 5.98, 8.404], [4.316, 1.495, 8.404], [0.863, 4.485, 8.404], [-2.589, 7.475, 8.404], [0.0, 6.976, 7.718], [4.316, 8.471, 7.718], [6.905, 0.997, 7.718], [3.452, 3.986, 7.718], [-3.452, 9.966, 7.718], [-0.863, 2.492, 7.718], [7.768, 5.482, 7.718], [-1.726, 4.983, 7.0], [2.589, 6.478, 7.0], [-0.863, 9.468, 7.0], [1.726, 1.993, 7.0], [6.905, 7.973, 7.0], [9.494, 0.498, 7.0], [6.042, 3.488, 7.0]]}, "structure_after_dft": {"cell_A": [[12.083, 0.0, 0.0], [-6.042, 10.465, 0.0], [0.0, 0.0, 29.989]], "symbols": ["Se", "In", "Se", "In", "Se", "Se", "In", "Se", "In", "Se", "Se", "In", "Se", "In", "Se", "Se", "In", "Se", "In", "Se", "Se", "In", "Se", "In", "Se", "Se", "In", "Se", "In", "Se", "Se", "In", "Se", "In", "Se", "Se", "In", "Se", "In", "Se", "Se", "In", "Se", "In", "Se", "Mo", "Mo", "Mo", "Mo", "Mo", "Mo", "Mo", "Mo", "Mo", "Mo", "Mo", "Mo", "Mo", "Mo", "Mo", "Mo", "Mo", "Mo", "Mo", "Mo", "Mo", "Mo", "Mo", "Mo", "Mo", "Mo", "Mo", "Mo", "Mo", "Mo", "Mo", "Mo", "Mo", "Mo", "Mo", "Mo", "Mo", "Mo", "Mo", "Mo", "Mo", "Mo", "Mo", "Mo", "Mo", "Mo", "Mo", "Mo", "Mo", "Mo", "Mo", "Mo", "Mo", "Mo", "Mo", "Mo", "Mo", "Mo", "Mo", "Mo", "Mo", "Mo", "Mo"], "positions_A": [[7.573, 6.482, 15.339], [9.428, 8.649, 17.444], [8.009, 7.075, 19.361], [9.651, 6.11, 21.394], [7.64, 4.666, 22.213], [4.525, 8.474, 15.379], [7.001, 9.582, 16.37], [6.01, 10.456, 18.831], [7.908, 9.476, 21.019], [5.744, 8.407, 22.067], [4.323, 12.053, 15.404], [5.547, 12.766, 17.737], [3.809, 14.151, 19.101], [5.918, 13.08, 21.628], [3.742, 11.734, 21.92], [10.729, 5.168, 14.73], [10.08, 5.901, 17.679], [12.02, 6.999, 19.545], [13.684, 6.027, 21.578], [11.624, 4.926, 22.832], [10.321, 9.618, 14.749], [9.657, 12.899, 18.043], [9.933, 10.524, 19.293], [11.919, 9.481, 20.953], [9.924, 8.477, 22.484], [8.013, 12.502, 14.715], [7.503, 14.463, 16.863], [7.861, 14.07, 19.99], [9.645, 13.134, 21.849], [7.759, 11.584, 22.792], [14.9, 5.777, 14.64], [13.977, 6.582, 17.774], [16.237, 7.241, 18.839], [17.8, 6.008, 20.868], [15.951, 5.128, 22.684], [12.676, 7.92, 15.79], [14.031, 10.586, 16.222], [13.861, 10.619, 18.901], [15.918, 9.447, 20.403], [14.048, 8.559, 22.227], [12.526, 12.724, 15.375], [11.525, 15.215, 16.463], [11.848, 14.258, 18.982], [13.831, 12.965, 20.547], [11.927, 11.902, 22.16], [-0.09, -0.002, 13.905], [4.396, 1.569, 13.774], [0.906, 4.356, 13.754], [-2.624, 7.42, 13.751], [8.608, 2.982, 13.807], [5.264, 6.174, 13.97], [1.872, 9.017, 13.854], [4.348, 8.524, 12.943], [-3.617, 9.969, 13.09], [-0.916, 2.451, 13.09], [7.708, 5.431, 13.025], [7.018, 0.967, 13.084], [3.582, 3.903, 13.061], [0.03, 6.983, 13.286], [2.589, 6.478, 12.199], [6.905, 7.973, 12.199], [9.494, 0.498, 12.199], [6.042, 3.488, 12.199], [-0.863, 9.468, 12.199], [1.726, 1.993, 12.199], [-1.726, 4.983, 12.199], [0.863, 4.485, 11.308], [5.179, 5.98, 11.308], [1.726, 8.97, 11.308], [4.316, 1.495, 11.308], [-2.589, 7.475, 11.308], [-6.042, 10.465, 11.308], [8.631, 2.99, 11.308], [-0.863, 2.492, 10.361], [3.452, 3.986, 10.361], [0.0, 6.976, 10.361], [-3.452, 9.966, 10.361], [7.768, 5.482, 10.361], [4.316, 8.471, 10.361], [6.905, 0.997, 10.361], [9.494, 0.498, 9.514], [1.726, 1.993, 9.514], [-1.726, 4.983, 9.514], [6.905, 7.973, 9.514], [6.042, 3.488, 9.514], [2.589, 6.478, 9.514], [-0.863, 9.468, 9.514], [1.726, 8.97, 8.478], [0.0, 0.0, 8.478], [8.631, 2.99, 8.478], [5.179, 5.98, 8.478], [4.316, 1.495, 8.478], [0.863, 4.485, 8.478], [-2.589, 7.475, 8.478], [0.0, 6.976, 7.803], [4.316, 8.471, 7.803], [6.905, 0.997, 7.803], [3.452, 3.986, 7.803], [-3.452, 9.966, 7.803], [-0.863, 2.492, 7.803], [7.768, 5.482, 7.803], [-1.726, 4.983, 7.112], [2.589, 6.478, 7.112], [-0.863, 9.468, 7.112], [1.726, 1.993, 7.112], [6.905, 7.973, 7.112], [9.494, 0.498, 7.112], [6.042, 3.488, 7.112]]}}, {"contact_thickness": "10 planes", "contact_strains": [0.0273, 0.0273], "area_A2": 126.45, "weight": 0.5, "values": {"electron_barrier_eV": 0.446, "hole_barrier_eV": 1.092, "work_function_of_slab_underside_eV": 4.151, "vacuum_level_change_on_adding_sheet_eV": 1.335, "rigid_work_of_separation_J_per_m2": 4.946, "spacing_between_outer_planes_A": 1.394}, "largest_force_eV_per_A": 0.016, "structure_from_learned_potential": {"cell_A": [[12.083, 0.0, 0.0], [-6.042, 10.465, 0.0], [0.0, 0.0, 31.099]], "symbols": ["Se", "In", "Se", "In", "Se", "Se", "In", "Se", "In", "Se", "Se", "In", "Se", "In", "Se", "Se", "In", "Se", "In", "Se", "Se", "In", "Se", "In", "Se", "Se", "In", "Se", "In", "Se", "Se", "In", "Se", "In", "Se", "Se", "In", "Se", "In", "Se", "Se", "In", "Se", "In", "Se", "Mo", "Mo", "Mo", "Mo", "Mo", "Mo", "Mo", "Mo", "Mo", "Mo", "Mo", "Mo", "Mo", "Mo", "Mo", "Mo", "Mo", "Mo", "Mo", "Mo", "Mo", "Mo", "Mo", "Mo", "Mo", "Mo", "Mo", "Mo", "Mo", "Mo", "Mo", "Mo", "Mo", "Mo", "Mo", "Mo", "Mo", "Mo", "Mo", "Mo", "Mo", "Mo", "Mo", "Mo", "Mo", "Mo", "Mo", "Mo", "Mo", "Mo", "Mo", "Mo", "Mo", "Mo", "Mo", "Mo", "Mo", "Mo", "Mo", "Mo", "Mo", "Mo", "Mo", "Mo", "Mo", "Mo", "Mo", "Mo", "Mo", "Mo"], "positions_A": [[1.59, 4.296, 17.205], [1.344, 6.735, 18.35], [0.212, 6.913, 20.719], [2.248, 5.888, 22.518], [0.238, 4.735, 23.874], [-0.338, 7.548, 16.169], [-2.045, 9.735, 16.51], [-2.032, 10.362, 20.733], [0.2, 9.336, 22.116], [-1.61, 8.128, 23.806], [-4.096, 11.916, 15.539], [-2.084, 12.679, 18.761], [-3.641, 13.947, 20.922], [-1.932, 13.139, 22.853], [-3.853, 11.818, 24.099], [5.186, 3.72, 15.586], [4.869, 6.969, 17.996], [4.068, 6.911, 20.494], [6.296, 5.956, 21.822], [4.508, 5.08, 23.755], [3.114, 6.992, 15.539], [2.377, 9.394, 17.77], [2.17, 10.407, 20.244], [4.081, 9.345, 21.96], [2.252, 8.363, 23.574], [0.559, 11.092, 16.214], [1.114, 15.743, 18.096], [0.325, 14.051, 19.956], [2.257, 12.892, 21.585], [0.302, 11.83, 23.212], [8.99, 5.062, 16.147], [8.619, 9.245, 18.874], [8.252, 6.884, 19.906], [10.458, 5.874, 22.349], [8.278, 4.699, 23.112], [7.036, 8.1, 15.554], [5.239, 9.758, 17.388], [6.612, 11.0, 19.2], [8.581, 9.584, 22.823], [6.316, 8.361, 23.099], [4.329, 12.125, 16.058], [5.478, 13.528, 18.058], [4.478, 14.105, 20.311], [6.408, 13.015, 22.414], [4.241, 11.732, 23.119], [-0.047, -0.006, 14.647], [4.39, 1.442, 14.631], [0.866, 4.522, 14.625], [-2.584, 7.379, 14.662], [8.623, 2.954, 14.607], [5.326, 6.09, 14.58], [1.576, 8.981, 14.752], [4.289, 8.571, 13.856], [-3.403, 9.904, 13.904], [-0.846, 2.576, 13.818], [7.814, 5.46, 13.844], [6.948, 0.969, 13.765], [3.356, 3.99, 13.809], [0.001, 6.929, 13.772], [2.589, 6.478, 13.019], [6.905, 7.973, 13.019], [9.494, 0.498, 13.019], [6.042, 3.488, 13.019], [-0.863, 9.468, 13.019], [1.726, 1.993, 13.019], [-1.726, 4.983, 13.019], [0.863, 4.485, 12.134], [5.179, 5.98, 12.134], [1.726, 8.97, 12.134], [4.316, 1.495, 12.134], [-2.589, 7.475, 12.134], [-6.042, 10.465, 12.134], [8.631, 2.99, 12.134], [-0.863, 2.492, 11.183], [3.452, 3.986, 11.183], [0.0, 6.976, 11.183], [-3.452, 9.966, 11.183], [7.768, 5.482, 11.183], [4.316, 8.471, 11.183], [6.905, 0.997, 11.183], [9.494, 0.498, 10.296], [1.726, 1.993, 10.296], [-1.726, 4.983, 10.296], [6.905, 7.973, 10.296], [6.042, 3.488, 10.296], [2.589, 6.478, 10.296], [-0.863, 9.468, 10.296], [1.726, 8.97, 9.384], [0.0, 0.0, 9.384], [8.631, 2.99, 9.384], [5.179, 5.98, 9.384], [4.316, 1.495, 9.384], [0.863, 4.485, 9.384], [-2.589, 7.475, 9.384], [0.0, 6.976, 8.411], [4.316, 8.471, 8.411], [6.905, 0.997, 8.411], [3.452, 3.986, 8.411], [-3.452, 9.966, 8.411], [-0.863, 2.492, 8.411], [7.768, 5.482, 8.411], [-1.726, 4.983, 7.725], [2.589, 6.478, 7.725], [-0.863, 9.468, 7.725], [1.726, 1.993, 7.725], [6.905, 7.973, 7.725], [9.494, 0.498, 7.725], [6.042, 3.488, 7.725], [8.631, 2.99, 7.0], [0.863, 4.485, 7.0], [-2.589, 7.475, 7.0], [12.084, 0.0, 7.0], [5.179, 5.98, 7.0], [1.726, 8.97, 7.0], [4.316, 1.495, 7.0]]}, "structure_after_dft": {"cell_A": [[12.083, 0.0, 0.0], [-6.042, 10.465, 0.0], [0.0, 0.0, 31.099]], "symbols": ["Se", "In", "Se", "In", "Se", "Se", "In", "Se", "In", "Se", "Se", "In", "Se", "In", "Se", "Se", "In", "Se", "In", "Se", "Se", "In", "Se", "In", "Se", "Se", "In", "Se", "In", "Se", "Se", "In", "Se", "In", "Se", "Se", "In", "Se", "In", "Se", "Se", "In", "Se", "In", "Se", "Mo", "Mo", "Mo", "Mo", "Mo", "Mo", "Mo", "Mo", "Mo", "Mo", "Mo", "Mo", "Mo", "Mo", "Mo", "Mo", "Mo", "Mo", "Mo", "Mo", "Mo", "Mo", "Mo", "Mo", "Mo", "Mo", "Mo", "Mo", "Mo", "Mo", "Mo", "Mo", "Mo", "Mo", "Mo", "Mo", "Mo", "Mo", "Mo", "Mo", "Mo", "Mo", "Mo", "Mo", "Mo", "Mo", "Mo", "Mo", "Mo", "Mo", "Mo", "Mo", "Mo", "Mo", "Mo", "Mo", "Mo", "Mo", "Mo", "Mo", "Mo", "Mo", "Mo", "Mo", "Mo", "Mo", "Mo", "Mo", "Mo", "Mo"], "positions_A": [[1.323, 4.246, 17.254], [0.931, 6.543, 18.448], [0.189, 7.414, 20.862], [2.369, 6.516, 22.492], [0.502, 5.286, 24.002], [-0.322, 7.623, 16.164], [-1.937, 9.808, 16.417], [-1.775, 11.003, 20.79], [0.481, 10.073, 22.254], [-1.37, 8.995, 24.009], [-4.082, 12.008, 15.491], [-1.814, 13.318, 18.752], [-3.519, 14.58, 20.799], [-1.785, 13.728, 22.708], [-3.731, 12.503, 24.002], [5.406, 3.736, 15.527], [5.603, 8.393, 18.233], [4.277, 7.643, 20.49], [6.6, 6.512, 21.874], [4.667, 5.67, 23.627], [2.993, 6.817, 15.494], [2.477, 8.874, 18.727], [2.275, 10.939, 20.306], [4.293, 9.9, 22.061], [2.439, 8.92, 23.678], [0.598, 11.095, 16.169], [1.247, 16.495, 18.182], [0.497, 14.75, 20.046], [2.561, 13.585, 21.673], [0.526, 12.582, 23.236], [8.92, 5.238, 16.157], [9.02, 9.666, 18.951], [8.685, 7.326, 20.061], [10.676, 6.659, 22.829], [8.545, 5.301, 23.286], [7.1, 8.261, 15.467], [3.779, 9.72, 16.337], [6.556, 10.699, 19.469], [8.746, 10.233, 22.829], [6.573, 8.892, 23.165], [4.468, 12.295, 16.188], [5.77, 12.97, 18.435], [4.678, 14.498, 20.167], [6.483, 13.706, 22.329], [4.436, 12.282, 23.192], [-0.02, 0.039, 14.602], [4.395, 1.526, 14.567], [0.898, 4.485, 14.603], [-2.574, 7.42, 14.615], [8.67, 3.006, 14.607], [5.243, 6.076, 14.506], [1.566, 8.974, 14.672], [4.263, 8.533, 13.806], [-3.404, 9.932, 13.88], [-0.9, 2.587, 13.778], [7.818, 5.45, 13.801], [6.984, 0.974, 13.729], [3.401, 4.013, 13.814], [-0.029, 6.903, 13.749], [2.589, 6.478, 12.971], [6.905, 7.973, 12.971], [9.494, 0.498, 12.971], [6.042, 3.488, 12.971], [-0.863, 9.468, 12.971], [1.726, 1.993, 12.971], [-1.726, 4.983, 12.971], [0.863, 4.485, 12.086], [5.179, 5.98, 12.086], [1.726, 8.97, 12.086], [4.316, 1.495, 12.086], [-2.589, 7.475, 12.086], [-6.042, 10.465, 12.086], [8.631, 2.99, 12.086], [-0.863, 2.492, 11.174], [3.452, 3.986, 11.174], [0.0, 6.976, 11.174], [-3.452, 9.966, 11.174], [7.768, 5.482, 11.174], [4.316, 8.471, 11.174], [6.905, 0.997, 11.174], [9.494, 0.498, 10.238], [1.726, 1.993, 10.238], [-1.726, 4.983, 10.238], [6.905, 7.973, 10.238], [6.042, 3.488, 10.238], [2.589, 6.478, 10.238], [-0.863, 9.468, 10.238], [1.726, 8.97, 9.405], [0.0, 0.0, 9.405], [8.631, 2.99, 9.405], [5.179, 5.98, 9.405], [4.316, 1.495, 9.405], [0.863, 4.485, 9.405], [-2.589, 7.475, 9.405], [0.0, 6.976, 8.367], [4.316, 8.471, 8.367], [6.905, 0.997, 8.367], [3.452, 3.986, 8.367], [-3.452, 9.966, 8.367], [-0.863, 2.492, 8.367], [7.768, 5.482, 8.367], [-1.726, 4.983, 7.689], [2.589, 6.478, 7.689], [-0.863, 9.468, 7.689], [1.726, 1.993, 7.689], [6.905, 7.973, 7.689], [9.494, 0.498, 7.689], [6.042, 3.488, 7.689], [8.631, 2.99, 7.006], [0.863, 4.485, 7.006], [-2.589, 7.475, 7.006], [12.084, 0.0, 7.006], [5.179, 5.98, 7.006], [1.726, 8.97, 7.006], [4.316, 1.495, 7.006]]}}], "notes_on_the_results": {"notes": ["in the first cell, the atoms of the sheet's lowest plane lie from 0.81 to 1.96 Å over the contact's top plane, and the barriers are means over places that differ by up to 0.52 eV", "in the second cell, the atoms of the sheet's lowest plane lie from 0.87 to 2.66 Å over the contact's top plane, and the barriers are means over places that differ by up to 0.47 eV", "the sheet is polar, so its ionisation energy and affinity are those of the side that faces the contact; on the free sheet's far side the vacuum level differs from that side's by +1.36 eV, in r²SCAN", "a bond in the sheet has changed by over 10%, so the barriers only say where the free sheet's edges would lie"]}, "run_times": ["starting structure from the learned potential PET-MAD, 2 runs (108 to 115 atoms): 78 to 142 s each on 16 vCPUs (AMD EPYC, Intel Xeon).", "r²SCAN+rVV10 relaxation in our DFT code, 3 runs (108 to 115 atoms): 1,676 to 3,367 s each on 60 vCPUs (AMD EPYC).", "r²SCAN+rVV10 single point in our DFT code, 2 runs (108 to 115 atoms): 133 to 239 s each on 60 vCPUs (AMD EPYC).", "r²SCAN+rVV10 single points on the whole and its two parts in our DFT code, 2 runs (108 to 115 atoms): 185 to 482 s each on 60 vCPUs (AMD EPYC, Intel Xeon)."]}